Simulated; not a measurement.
{"formula": "LiPN2", "space_group": "I-42d", "property": "infrared spectrum", "method": {"name": "r²SCAN, from the harmonic vibrations at Γ and the Born charges", "program": "our DFT code", "known_error": "In our tests of r²SCAN on 200 measured infrared and Raman lines of 41 crystals, half of the frequencies were within 1.6% and nine in ten within 7%, soft ones worst, but no intensity was compared with a measurement."}, "notes": ["By symmetry, the optical modes are A1 + 3B1, seen in Raman spectra alone; 3B2 + 6E, seen in both Raman and infrared spectra; and 2A2, seen in neither.", "Only a few kinds of bond are examined in naming a mode's motion, so it may also stretch others.", "The lines are at their harmonic, transverse frequencies. Stability away from Γ wasn't calculated. Intensities are areas, averaged over directions and for a mole of the formula as it's written. A relative one has the largest as 100, and is null where symmetry forbids the line. Brackets give the direction of the field that is absorbed. Only the main shares of the kinetic energy are given.", "The remaining notes are on the crystal's structure and ground state.", "The gap in r²SCAN is typically 20 to 30% too narrow, by our tests."], "values": {"infrared_active_lines": 9, "strongest_line_cm-1": 1012, "its_intensity_km_per_mol": 1470, "total_intensity_km_per_mol": 4746, "highest_polar_longitudinal_frequency_cm-1": 1181, "lines": [{"frequency_cm-1": 318, "symmetry": "B2 (∥ c)", "relative_intensity": 12, "raman_active": true, "kinetic_energy": "Li 89%"}, {"frequency_cm-1": 365, "symmetry": "E (⊥ c)", "relative_intensity": 4, "raman_active": true, "kinetic_energy": "N 91%"}, {"frequency_cm-1": 372, "symmetry": "B1", "relative_intensity": null, "raman_active": true, "kinetic_energy": "Li 97%"}, {"frequency_cm-1": 428, "symmetry": "E (⊥ c)", "relative_intensity": 14, "raman_active": true, "kinetic_energy": "Li 86%"}, {"frequency_cm-1": 449, "symmetry": "E (⊥ c)", "relative_intensity": 3, "raman_active": true, "kinetic_energy": "Li 95%"}, {"frequency_cm-1": 519, "symmetry": "A2", "relative_intensity": null, "raman_active": false, "kinetic_energy": "N 100%"}, {"frequency_cm-1": 558, "symmetry": "B2 (∥ c)", "relative_intensity": 37, "raman_active": true, "kinetic_energy": "N 69%, P 31%"}, {"frequency_cm-1": 567, "symmetry": "E (⊥ c)", "relative_intensity": 35, "raman_active": true, "kinetic_energy": "P 66%, N 30%"}, {"frequency_cm-1": 600, "symmetry": "A1", "relative_intensity": null, "raman_active": true, "kinetic_energy": "N 100%"}, {"frequency_cm-1": 642, "symmetry": "B1", "relative_intensity": null, "raman_active": true, "kinetic_energy": "N 52%, P 45%"}, {"frequency_cm-1": 769, "symmetry": "B1", "relative_intensity": null, "raman_active": true, "kinetic_energy": "P 53%, N 47%", "motion": "stretches P–N"}, {"frequency_cm-1": 812, "symmetry": "E (⊥ c)", "relative_intensity": 54, "raman_active": true, "kinetic_energy": "P 58%, N 42%", "motion": "stretches P–N"}, {"frequency_cm-1": 997, "symmetry": "B2 (∥ c)", "relative_intensity": 64, "raman_active": true, "kinetic_energy": "N 84%, P 16%", "motion": "stretches P–N"}, {"frequency_cm-1": 1012, "symmetry": "E (⊥ c)", "relative_intensity": 100, "raman_active": true, "kinetic_energy": "N 85%, P 15%", "motion": "stretches P–N"}, {"frequency_cm-1": 1061, "symmetry": "A2", "relative_intensity": null, "raman_active": false, "kinetic_energy": "N 100%", "motion": "stretches P–N"}]}, "structure": {"cell": {"a": 4.527, "c": 7.252}, "sites": [["Li", "4a", 0, 0, 0], ["P", "4b", 0, 0, 0.5], ["N", "8d", 0.3314, 0.25, 0.125]], "relaxed_in": "r²SCAN", "starting_structure": "a measured one from the Crystallography Open Database"}, "ground_state": {"method": "r²SCAN", "program": "our DFT code", "energy_above_hull_meV_per_atom": 0, "magnetic_order": "none"}, "repeats": [{"of": "the infrared spectrum", "report": ["Where the record gives no value, any figure that this repeat has for it isn't a value either.", "The force constants were calculated again, by displacements in VASP with r²SCAN, on the first calculation's structure, with no atom relaxed again. The highest mode lies at 1058 cm⁻¹. The line at 1012 cm⁻¹ moves to 1012. The strengths rest on Born charges from finite fields in VASP with r²SCAN. The strongest line, at 1012 cm⁻¹ and of symmetry E, has 1451 km/mol for each formula unit. All the infrared modes together have 4708, or 126.73 km/mol for each Å³. The strongest has 31% of the whole spectrum's strength."]}], "notes_on_the_results": {"notes": ["The Born charges, as means over directions and each element's atoms, are 1.06 for Li, 3.84 for P and −2.45 for N. A line's dipole needn't follow from the mean Born charges, since their principal values run from −3.71 to −1.73 for N."]}, "run_times": {"this_property": ["Our DFT code, r²SCAN DFPT Γ-point phonons, permittivity and Born charges with their ground state (8 atoms, 5×5×5 k-mesh, further k-points of its own for the field's response): 21 s on 4 vCPUs (AMD EPYC)."]}}